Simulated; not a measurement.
{"formula": "Sc6As3TeSe2", "space_group": "C2/m", "property": "Bader charges", "method": {"name": "r²SCAN, with Bader's analysis of the density", "program": "our DFT code", "known_error": "In our tests on over 100 crystals, our DFT code's and VASP's mean charges of an element differed by 0.01 e in the median, and by about 0.3 e at most, in perchlorates, where our DFT code's match a calculation with all the electrons."}, "notes": ["A Bader charge is not an oxidation state: in a salt it's usually smaller, and in an alloy it also counts how the atoms share the space.", "Our own script averages the atoms' charges, and gives any maximum of the density on a bond between two like atoms of a non-metal or metalloid to those atoms.", "Electrons between the atoms, as in an electride, count as an atom's unless the density has a maximum there.", "The values leave out spin–orbit coupling."], "structure": {"cell": {"a": 17.138, "b": 3.906, "c": 7.884, "beta": 103.92}, "sites": [["Sc", "4i", 0.1641, 0, 0.092], ["Sc", "4i", 0.1759, 0, 0.5776], ["Sc", "4i", 0.4976, 0, 0.7731], ["As", "2a", 0, 0, 0], ["As", "4i", 0.3352, 0, 0.668], ["Te", "2c", 0, 0, 0.5], ["Se", "4i", 0.3321, 0, 0.1657]], "relaxed_in": "r²SCAN", "starting_structure": "a calculated one from the Alexandria database"}, "values": {"mean_charges_e": {"Sc": 1.63, "As": -1.85, "Te": -1.33, "Se": -1.45}, "mean_basin_volumes_Å3": {"Sc": 11.5, "As": 30.3, "Te": 35.2, "Se": 30.7}}, "ground_state": {"method": "r²SCAN", "program": "our DFT code", "energy_above_hull_meV_per_atom": 30, "magnetic_order": "none"}, "run_times": {"this_property": ["Our DFT code, r²SCAN single point with Bader charges (12 atoms, 405 k-points): 22 s on 16 vCPUs (AMD EPYC)."]}}